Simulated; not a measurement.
{"formula": "SrRhIr", "space_group": "Imma", "property": "relaxed structure and formation energy", "method": {"name": "r²SCAN", "program": "dft", "known_error": "On alloys and other crystals with few anions or none in our tests, it missed measured formation enthalpies by 0.05 eV per atom and volumes by 1.5% on average. Its competing phases and elements may have used one too. Put on one zero, their energies agreed within 0.13 meV per atom in nine of ten, but about one magnetic run in fifty ended in another state."}, "notes": ["A learned potential took the relaxation's first steps, and DFT finished it. No distortion of lower symmetry was looked for, except any that an order of spins or orbitals brings, so the crystal may be unstable against one.", "The values with spin–orbit coupling rest on a further run, with no atom moved. All the others leave it out.", "The hull is built from a list of measured and predicted phases of these elements, in the same method. Most of those were relaxed by a learned potential and then loosely by DFT, which in a few left the potential's cell as it was.", "In our tests the cohesive energies of 22 transition metals missed by 0.4 eV per atom on average, and a compound carries its elements' errors in proportion.", "The states at the Fermi level are averaged over about 0.1 eV.", "The formation energy is relative to fcc Sr (ferromagnetic in r²SCAN, unlike the real metal; the moments lower it by about 8 meV per atom), fcc Rh and fcc Ir.", "Our list of phases has no other structure of this formula, so none was compared."], "values": {"formation_energy_eV_per_atom": -0.312, "energy_above_hull_meV_per_atom": 16, "cohesive_energy_eV_per_atom": 5.1, "band_gap_eV": 0.0, "states_at_fermi_level_per_eV_per_atom": 0.93, "unenhanced_sommerfeld_coefficient_mJ_per_K2_per_mol_of_atoms": 2.18, "density_g_per_cm3": 11.16, "volume_Å3_per_atom": 18.98, "magnetic_order": "none", "formation_energy_with_spin_orbit_eV_per_atom": -0.318, "band_gap_with_spin_orbit_eV": 0.0, "states_at_fermi_level_with_spin_orbit_per_eV_per_atom": 1.0, "dimensions_of_bonding": 3, "is_polar": false, "nearest_neighbours_Å": {"Ir–Ir": 2.64, "Rh–Ir": 2.73, "Sr–Rh": 3.14}, "neighbours": {"Sr": "6 Rh (4 at 3.14 and 2 at 3.24 Å), 6 Ir (2 at 3.20 and 4 at 3.22 Å) and 4 Sr (2 at 3.29 and 2 at 3.37 Å)", "Rh": "4 Ir at 2.73 Å, 2 Rh at 2.77 Å and 6 Sr (4 at 3.14 and 2 at 3.24 Å) [icosahedron]", "Ir": "2 Ir at 2.64 Å, 4 Rh at 2.73 Å and 6 Sr (2 at 3.20 and 4 at 3.22 Å) [icosahedron]"}, "lowest_mixture_of_other_formulas": [{"formula": "SrIr2", "space_group": "P4_132", "share_of_atoms": 0.5, "formation_energy_eV_per_atom": -0.379, "structure_is_from": "our own calculations"}, {"formula": "SrRh2", "space_group": "Fd-3m", "share_of_atoms": 0.5, "formation_energy_eV_per_atom": -0.278, "structure_is_from": "the Materials Project"}], "energy_above_that_mixture_meV_per_atom": 16}, "structure": {"cell": {"a": 5.288, "b": 5.53, "c": 7.788}, "sites": [["Sr", "4e", 0, 0.25, 0.6239], ["Rh", "4a", 0, 0, 0], ["Ir", "4c", 0.25, 0.25, 0.25]], "relaxed_in": "r²SCAN", "before_relaxation": {"source": "a calculated one from the Alexandria database", "space_group": "Imma", "cell": {"a": 5.335, "b": 5.571, "c": 7.853}, "sites": [["Sr", "4e", 0, 0.25, 0.6237], ["Rh", "4a", 0, 0, 0], ["Ir", "4c", 0.25, 0.25, 0.25]]}}, "notes_on_the_results": {"notes": ["The relaxed crystal is itself among the listed phases, one from Alexandria.", "No lower state came from starting with parallel or opposed spins. The first, coarse run had moments, which died in the relaxation."]}, "run_times": {"relaxation_and_ground_state": ["The learned potential PET-MAD, first guess at the structure, which DFT may not use (6 atoms): 11 s on 4 vCPUs (Intel Xeon).", "r²SCAN single point, 15 runs: from 6 s (6 atoms, 72 k-points, spin-polarised) to 29 s (6 atoms, 300 k-points, spin-polarised, light settings) on 4 vCPUs (AMD EPYC), summing to 4.3 min.", "r²SCAN single point, 3 runs (spin-polarised, light settings): from 14 s (6 atoms, 300 k-points) to 30 s (12 atoms, 192 k-points) on 16 vCPUs (AMD EPYC), summing to 60 s.", "r²SCAN relaxation, 2 runs (6 atoms, 7×7×7 k-mesh, spin-polarised, 5 steps): 13 to 14 s each on 16 vCPUs (AMD EPYC).", "r²SCAN single point with band energies (6 atoms, 384 k-points, bands at 286 k-points): 11 s on 16 vCPUs (AMD EPYC).", "r²SCAN single point with density of states (6 atoms, 6×6×6 k-mesh, 12×12×12 k-mesh for the density of states): 14 s on 4 vCPUs (AMD EPYC).", "r²SCAN+SOC single point with density of states (6 atoms, 6×6×6 k-mesh, 12×12×12 k-mesh for the density of states): 20 s on 16 vCPUs (AMD EPYC).", "Together these used 51 vCPU-minutes."]}}